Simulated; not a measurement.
{"formula": "RbSrCl3", "space_group": "Pm-3m", "property": "electric field gradients and quadrupole couplings", "method": {"name": "r²SCAN+rVV10", "program": "dft", "known_error": "In our tests on 74 crystals, 83 quadrupole couplings of various elements lay typically 10% from the measured ones, and within 25% four times in five, though small ones can be far off."}, "notes": ["The gradients are for atoms at rest. Vzz is the tensor's principal value of largest size. A coupling is the size of eQVzz/h, for the isotope's tabulated quadrupole moment Q (Stone, IAEA, INDC(NDS)-0833, 2021).", "The remaining notes are on the crystal's structure and ground state.", "The gap of a halide in r²SCAN+rVV10 is typically 25 to 35% too narrow, by our tests."], "caution": "The crystal's structure or ground state is in some doubt; see the notes after the results.", "values": {"sites": {"Rb": {"Vzz_1e21_V_per_m2": 0.0}, "Sr": {"Vzz_1e21_V_per_m2": 0.0}, "Cl": {"Vzz_1e21_V_per_m2": 0.71, "asymmetry": 0.0, "Vzz_axis": "along ⟨100⟩ (towards a neighbouring Sr)", "isotope": "35Cl", "quadrupole_coupling_size_MHz": 1.41, "highest_NQR_line_MHz": 0.703}}}, "structure": {"cell": {"a": 5.606}, "sites": [["Rb", "1a", 0, 0, 0], ["Sr", "1b", 0.5, 0.5, 0.5], ["Cl", "3c", 0, 0.5, 0.5]], "relaxed_in": "r²SCAN+rVV10", "starting_structure": "a calculated one from the Materials Cloud three-dimensional crystals database, as copied in the data set Massive Atomic Diversity"}, "ground_state": {"method": "r²SCAN+rVV10", "program": "dft", "energy_above_hull_meV_per_atom": 96, "magnetic_order": "none"}, "notes_on_the_results": {"notes": ["Among the atoms of Cl, Vzz lies along 3 different directions.", "By Löwdin's projections, Cl's p orbital along the axis of Vzz holds 1.82 electrons, and the two across it 1.88 each on average. These counts move charge from anions to cations, so they compare only between sites with like neighbours, and to about 0.03 electron. In our tests an imbalance of under 0.2 electron followed the gradient poorly.", "The remaining notes are on the crystal's structure and ground state.", "Another structure of this formula, one built by analogy with a form of RbSrI₃, in space group Cmcm, lies 67 meV per atom below the crystal."]}, "run_times": {"this_property": ["r²SCAN+rVV10 single point with electric field gradients (5 atoms, 256 k-points): 7 s on 4 vCPUs (AMD EPYC).", "r²SCAN+rVV10 single point (5 atoms, 256 k-points): 5 s on 4 vCPUs (AMD EPYC).", "Together these used 48 vCPU-seconds."]}}